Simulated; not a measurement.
{"formula": "Ba3CoTa2O9", "space_group": "P-3m1", "property": "orbital make-up of the electronic states", "method": {"name": "r²SCAN+U (U = 2.3 eV on Co), with Löwdin's projections of the states", "program": "our DFT code", "known_error": "In our tests on eleven compounds of Cr to Ni, VASP's U, which acts on other orbitals than our DFT code's, gave the d states 1 to 9 points more of the valence edge, in one made the lowest empty state another band's, and moved the d states' centre up by up to 0.4 eV and the anion's p down by up to 0.6 in the five where those were compared, while another choice of orbitals often changes a share by 10 to 60% of itself."}, "notes": ["Our DFT code projects the states on free atoms' orbitals, made orthogonal by Löwdin's method, and our own script averages over energy, so counts and shares are approximate.", "A shell's centre is the mean energy of the middle 80% of its filled states, over all its element's atoms, and its marks are the means around their 10% and 90% points. Its count includes its share of the bonds, so a formally empty shell has one too.", "What a shell has below the lowest energy that is counted, as in the 2s bands of N, O and F, is left out, so its count can be short.", "Energies are from the valence-band top, and states are counted down to −12 eV, or −17 for Ba 5p. A shell may have gaps between its marks, so its centre is a mean and needn't be a level. Weight in a distant band can pull a mark far out, and the centre too.", "The U lowers the filled states of the shell that it acts on and raises the empty ones, so these figures depend on its size.", "The shares of the highest filled and the lowest empty state are means over any states that are degenerate with them. Those within 0.3 eV can differ, since a flatter band nearby can outweigh that state.", "The rest of the states lies in shells that aren't named, such as most elements' outer s, or in no orbital, as between the atoms. Most metals' empty p shells aren't projected on, so their neighbours' counts and shares take in part of that weight.", "The empty d shell of Ba is projected on for the shares, and not for the counts.", "The d shell of Ba is wide enough to take in part of the neighbours' states, so its weight in the filled states can be too high.", "These states are calculated without spin–orbit coupling, which would split Ba 5p and Ta 5d.", "The remaining notes are on the crystal's structure and ground state.", "In our tests on oxides, the gap in r²SCAN with a U missed measured ones by 0.5 eV on average, and was about as often too wide as too narrow.", "r²SCAN+U can choose the wrong magnetic order, or give one to a crystal that really has none."], "caution": "The crystal's structure or ground state is in some doubt; see the notes after the results.", "structure": {"cell": {"a": 5.781, "c": 7.12}, "sites": [["Ba", "1a", 0, 0, 0], ["Ba", "2d", "1/3", "2/3", 0.3386], ["Co", "1b", 0, 0, 0.5], ["Ta", "2d", "1/3", "2/3", 0.8245], ["O", "3e", 0.5, 0, 0], ["O", "6i", 0.1724, 0.8276, 0.6763]], "relaxed_in": "r²SCAN+U (U = 2.3 eV on Co)", "starting_structure": "a calculated one from the Materials Project"}, "values": {"filled_shells": {"Ba 5p": {"electrons_per_atom": 5.9, "centre_eV": -10.89, "lower_mark_eV": -11.2, "upper_mark_eV": -9.5}, "Co 3d": {"electrons_per_atom": 7.2, "centre_eV": -2.47, "lower_mark_eV": -5.0, "upper_mark_eV": -0.2}, "Ta 5d": {"electrons_per_atom": 2.4, "centre_eV": -3.91, "lower_mark_eV": -5.9, "upper_mark_eV": -2.5}, "O 2p": {"electrons_per_atom": 5.1, "centre_eV": -2.53, "lower_mark_eV": -4.8, "upper_mark_eV": -0.9}}, "shares_within_0.3_eV_of_the_valence_band_top_percent": {"Co 3d": 67, "O 2p": 29, "Ta 5d": 2, "Ba 5d": 1, "the rest": 1}, "shares_within_0.3_eV_of_the_conduction_band_bottom_percent": {"Co 3d": 53, "Ta 5d": 33, "O 2p": 7, "Ba 5d": 5, "the rest": 3}, "shares_of_the_highest_filled_state_percent": {"Co 3d": 63, "O 2p": 34, "Ba 5d": 2, "the rest": 1}, "shares_of_the_lowest_empty_state_percent": {"Ta 5d": 42, "Co 3d": 41, "Ba 5d": 7, "O 2p": 7, "the rest": 3}}, "ground_state": {"method": "r²SCAN+U", "program": "our DFT code", "energy_above_hull_meV_per_atom": 0, "magnetic_order": "antiferromagnetic", "kind_of_order_is_decided_in_this_method": false}, "notes_on_the_results": {"notes": ["The highest energy at which Ba 5p holds most of the states is −10.57 eV, and the next band begins 4.90 eV above that.", "The remaining notes are on the crystal's structure and ground state.", "The magnetic order is undecided, since the lowest states are too close to rank with confidence.", "The gap depends on the order: in r²SCAN+U and on the same k-points, another state, with a net moment of 3.0 μB per formula unit, has a gap that is 0.31 eV narrower.", "The electrons with a U may settle in several states, and this is the lowest that a search found in this cell."]}, "run_times": {"this_property": ["Our DFT code, r²SCAN+U single point with density of states, 2 runs (30 atoms, 60 k-points, 480-point k-mesh for the density of states, spin-polarised): 3.8 to 4.6 min each on 16 vCPUs (AMD EPYC).", "Of these, the runs added for the analysis of the shells (methods run: r²SCAN+U) used 61 vCPU-minutes.", "Of these, the runs added for the analysis of the band edges (methods run: r²SCAN+U) used 74 vCPU-minutes.", "A calculation may also rest on runs that weren't added for it."]}}